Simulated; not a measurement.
{"material": "amorphous Ta₆₈Sr₃₂ oxide", "family": "amorphous high-κ oxides", "design": {"base": "Ta", "second": "Sr", "second_percent": 32, "third": null, "third_percent": 0, "fourth": null, "fourth_percent": 0, "nitrogen": 0}, "nominal_atomic_percent": {"O": 66.89, "Sr": 10.6, "Ta": 22.52}, "method": "One cell of this glass, which learned potentials quenched from the melt and DFT then relaxed. One cell's values scatter about the glass's. Springs kept the hot anions from pairing. So fast a quench leaves more disorder than a real glass has, and the composition may really crystallise or unmix. VASP then calculated the cells in r²SCAN+rVV10 at one k-point, without spin. A cell counts as relaxed if no force is over 0.15 eV/Å. A learned potential proposes how the ions follow a strain or a field, and directions in which it slides are pinned. That can leave one cell's modulus a fifth too high. The moduli are Voigt's averages, an upper bound. Neighbours are counted within 1.32 times the cation's usual distance to its three nearest anions, and their means are over the cations. The mean bond length averages each kind of bond's median. The formation energy is from the elements' crystals and molecules, whose runs had their own cutoff and k-meshes, with no correction. The electrons' responses are plain r²SCAN's. The spectrum is of independent electrons on a finer mesh, with the empty bands raised by HSE06's shift. Tauc's line is fitted where α is 30,000 to 200,000 per cm, and no gap is given where it ends well below the cells' lowest transitions. The index is at 633 nm, from ε∞ in a finite field, with that spectrum's dispersion.", "check_against_measurements": {"summary": "Against measurements on dense films and bulk glasses of oxides and oxynitrides, this method's mean error, and its root-mean-square error in a change, were: density 1% low and 5% (45 cases); Young's modulus 18% low and 21% (29 cases); index 1% high and 3% (34 cases); dielectric constant κ 3% low and 37% (76 cases); Tauc gap 13% low and 23% (31 cases, and 1 with no value). Over amorphous materials of all sorts, they were 1% high and 2% for 50 bond lengths, and 1% high and 13% for 53 coordination numbers. No formation energy or thermal conductivity was compared.", "properties": {"density": {"bar": "met", "least_change_taken_as_resolved": "12%"}, "Young's modulus": {"bar": "missed, with an error in a change of 21% (23% among films), against a bar of 11% and 64% for predicting no change", "least_change_taken_as_resolved": "26%"}, "refractive index": {"bar": "missed, with an error in a change of 4.1% among films, against a bar of 3.5% and 19% for predicting no change", "least_change_taken_as_resolved": "7%"}, "dielectric constant κ": {"bar": "missed, with an error in a change of 37% (45% among films), against a bar of 15% and 90% for predicting no change", "least_change_taken_as_resolved": "57%"}, "Tauc gap": {"bar": "missed, with an error in a change of 23%, against a bar of 9% and 39% for predicting no change", "least_change_taken_as_resolved": "26%"}, "mean bond length": {"bar": "missed, with an error in a change of 2.7% among films, against a bar of 2% and 22% for predicting no change", "least_change_taken_as_resolved": "4%"}, "mean coordination number": {"bar": "missed, with an error in a change of 13% (15% among films), against a bar of 10% and 69% for predicting no change", "least_change_taken_as_resolved": "17%"}}}, "atoms_in_the_cell": {"O": 65, "Sr": 10, "Ta": 22}, "density_g_per_cm3": 7.268, "youngs_modulus_gpa": 93.417, "mean_coordination": 6.531, "mean_bond_length_angstrom": 2.226, "formation_energy_ev_per_atom": -3.209, "static_dielectric_constant": 17.482, "refractive_index": 2.025, "tauc_gap_ev": 4.891, "bulk_modulus_gpa": 82.194, "shear_modulus_gpa": 35.639, "electronic_dielectric_constant": 3.954, "hse06_gap_between_levels_at_gamma_ev": 4.612, "failures": [], "structure_from_the_learned_potential": {"cubic_cell_side_angstrom": 11.208, "positions_angstrom": {"O": [[4.323, 4.844, 6.927], [9.511, 4.846, 0.976], [6.944, 2.805, 5.889], [0.846, 2.505, 7.187], [9.991, 8.898, 5.384], [3.657, 5.912, 0.657], [2.454, 0.857, 0.818], [6.047, 7.914, 8.242], [5.559, 7.562, 10.879], [11.2, 10.481, 3.619], [5.439, 7.146, 6.038], [3.561, 2.002, 4.229], [0.957, 1.744, 3.739], [7.226, 5.271, 6.687], [8.682, 0.015, 4.383], [9.729, 1.895, 2.607], [6.296, 1.851, 8.741], [4.637, 3.701, 10.629], [7.576, 2.423, 1.195], [9.127, 9.598, 7.888], [1.667, 3.376, 10.88], [1.168, 9.004, 1.238], [10.593, 4.299, 9.77], [0.833, 5.902, 7.683], [2.017, 6.406, 2.731], [9.264, 3.403, 7.68], [9.516, 6.797, 3.156], [4.441, 11.037, 2.698], [6.62, 5.421, 9.305], [3.437, 3.047, 1.813], [2.246, 4.197, 4.705], [4.27, 6.223, 9.101], [0.762, 3.988, 2.126], [1.573, 8.038, 4.825], [9.603, 6.675, 8.658], [5.767, 0.553, 5.087], [0.937, 9.514, 7.163], [9.734, 9.535, 10.454], [4.598, 9.957, 10.238], [6.716, 6.919, 3.1], [1.318, 10.471, 9.888], [10.661, 0.262, 6.005], [8.229, 7.542, 0.919], [8.098, 4.59, 3.926], [3.809, 8.287, 1.956], [9.758, 2.539, 5.284], [0.684, 6.335, 0.237], [5.404, 10.827, 7.574], [7.151, 10.587, 9.803], [6.62, 5.151, 0.883], [3.622, 1.327, 9.547], [8.139, 0.668, 7.096], [9.8, 5.342, 6.064], [10.746, 0.203, 0.902], [10.512, 0.698, 8.622], [3.696, 8.82, 7.79], [4.466, 9.37, 5.031], [2.599, 7.953, 10.397], [4.398, 2.111, 6.713], [8.0, 10.702, 1.617], [5.344, 1.16, 0.298], [5.027, 4.272, 4.326], [2.309, 10.879, 5.225], [7.165, 9.309, 5.971], [8.907, 1.294, 10.449]], "Sr": [[5.858, 9.435, 1.385], [0.469, 8.161, 9.044], [9.915, 8.999, 1.937], [7.878, 7.812, 9.804], [0.354, 6.023, 4.423], [5.752, 2.53, 2.641], [2.175, 0.34, 7.82], [7.968, 3.561, 10.224], [4.248, 6.878, 3.907], [8.032, 7.133, 5.167]], "Ta": [[1.192, 10.741, 0.447], [8.427, 3.98, 5.606], [5.705, 5.96, 7.637], [4.214, 8.179, 9.561], [5.285, 9.038, 6.696], [0.821, 9.582, 5.343], [10.387, 1.886, 7.18], [6.252, 1.337, 6.867], [8.084, 6.128, 2.082], [8.801, 1.069, 1.138], [5.43, 0.459, 9.847], [0.058, 4.641, 0.331], [2.055, 3.078, 3.139], [9.039, 10.822, 9.378], [8.803, 10.239, 6.045], [3.931, 3.582, 5.57], [5.202, 5.526, 10.884], [4.063, 0.046, 4.417], [3.237, 2.45, 11.1], [2.411, 7.358, 1.232], [10.431, 5.206, 7.999], [10.384, 0.925, 4.05]]}}, "structure_relaxed_by_dft": {"cubic_cell_side_angstrom": 11.045, "positions_angstrom": {"O": [[3.814, 5.02, 6.72], [9.255, 4.536, 0.932], [6.777, 2.216, 5.86], [1.223, 2.67, 6.443], [9.913, 8.675, 5.744], [3.355, 5.863, 0.589], [1.868, 1.338, 1.599], [5.979, 7.752, 8.12], [5.517, 7.254, 10.817], [10.647, 9.909, 3.585], [5.242, 7.099, 5.945], [3.214, 1.807, 4.35], [0.427, 1.791, 3.692], [6.787, 4.893, 6.549], [8.38, 10.89, 4.687], [8.443, 1.455, 2.646], [6.645, 1.903, 8.823], [4.149, 3.603, 10.226], [6.943, 1.67, 0.485], [9.35, 9.491, 8.204], [1.42, 3.477, 10.76], [1.419, 9.36, 1.155], [10.294, 4.446, 9.514], [0.579, 5.927, 7.308], [1.293, 6.89, 2.454], [9.317, 3.299, 7.385], [9.231, 6.448, 3.084], [5.007, 0.13, 2.85], [6.206, 5.115, 9.129], [3.378, 3.22, 1.828], [2.119, 4.242, 4.334], [4.032, 6.33, 8.97], [0.627, 4.075, 2.088], [1.476, 7.655, 5.01], [9.112, 6.671, 8.368], [4.591, 0.021, 6.066], [1.271, 9.636, 6.985], [10.775, 10.182, 10.252], [5.426, 9.706, 10.369], [6.485, 6.683, 2.857], [2.077, 0.806, 10.235], [10.708, 0.246, 5.667], [8.223, 7.111, 0.689], [7.65, 4.206, 3.776], [3.718, 8.123, 2.059], [9.429, 2.358, 5.012], [0.47, 6.501, 0.001], [6.617, 10.513, 7.287], [7.8, 10.833, 10.019], [6.335, 4.712, 0.848], [4.609, 0.586, 8.73], [8.81, 0.742, 7.339], [9.331, 5.175, 5.806], [10.439, 0.402, 1.617], [0.06, 1.111, 8.323], [3.956, 9.129, 7.796], [4.665, 9.111, 4.638], [2.662, 8.287, 10.197], [4.23, 2.362, 6.917], [8.165, 9.918, 1.39], [4.5, 1.159, 0.307], [4.82, 4.011, 4.433], [2.146, 10.252, 4.192], [7.253, 8.769, 5.898], [9.523, 1.55, 10.501]], "Sr": [[5.945, 8.911, 1.901], [0.526, 8.037, 8.633], [10.136, 8.323, 1.784], [7.757, 8.228, 9.691], [0.178, 5.73, 4.326], [5.815, 2.587, 2.574], [2.438, 0.557, 7.754], [7.96, 3.585, 10.017], [3.696, 6.736, 4.078], [7.674, 6.748, 4.972]], "Ta": [[0.951, 11.004, 0.517], [8.045, 3.645, 5.481], [5.374, 5.856, 7.473], [4.398, 8.228, 9.475], [5.377, 9.072, 6.453], [0.731, 9.304, 5.238], [10.593, 1.948, 6.657], [5.816, 1.294, 7.219], [7.877, 5.804, 1.919], [8.519, 0.631, 0.919], [5.829, 0.559, 10.165], [11.044, 4.708, 0.218], [1.774, 2.869, 2.962], [9.547, 0.194, 9.064], [8.643, 10.007, 6.325], [3.51, 3.518, 5.549], [4.964, 5.337, 10.68], [3.867, 10.95, 4.255], [2.98, 2.413, 0.101], [2.345, 7.454, 1.068], [10.014, 5.237, 7.709], [9.919, 0.63, 3.715]]}}, "run_times": ["melt and quench on the learned potential PET-MAD-S 1.6 (with VASP's single points, to correct its pressure), 4 runs (97 atoms): 5,603 to 6,103 s each on 4 vCPUs (AMD EPYC, Intel Xeon).", "r²SCAN+rVV10 relaxation in VASP, 6 runs (97 to 99 atoms): 353 to 2,079 s each on 16 vCPUs (AMD EPYC, Intel Xeon).", "r²SCAN response to a field in VASP, 4 runs (97 to 99 atoms): 1,076 to 1,367 s each on 16 vCPUs (AMD EPYC, Intel Xeon).", "r²SCAN+rVV10 force constants in VASP, 4 runs (97 to 99 atoms): 404 to 611 s each on 16 vCPUs (AMD EPYC, Intel Xeon).", "r²SCAN+rVV10 elastic constants in VASP, 6 runs (97 to 99 atoms): 719 to 1,554 s each on 16 vCPUs (AMD EPYC, Intel Xeon).", "HSE06 levels in VASP, 4 runs (97 to 99 atoms): 171 to 389 s each on 16 vCPUs (AMD EPYC, Intel Xeon).", "r²SCAN optical spectrum in VASP, 4 runs (97 to 99 atoms): 408 to 1,042 s each on 16 vCPUs (AMD EPYC, Intel Xeon).", "melt and quench on the learned potential PET-MAD-S 1.6, 2 runs (99 atoms): 3,950 to 7,600 s each on 4 vCPUs (AMD EPYC, Intel Xeon)."]}